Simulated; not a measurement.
{"formula": "BaCu2In", "space_group": "P6_3/mmc", "property": "relaxed structure and formation energy", "method": {"name": "r²SCAN", "program": "dft", "known_error": "On alloys and other crystals with few anions or none in our tests, it missed measured formation enthalpies by 0.05 eV per atom and volumes by 1.5% on average. Its competing phases and elements may have used any of our builds. Put on one zero, their energies agreed within 0.13 meV per atom in nine of ten, but about one magnetic run in fifty ended in another state."}, "notes": ["A learned potential took the relaxation's first steps, and DFT finished it. No distortion of lower symmetry was looked for, except any that an order of spins or orbitals brings, so the crystal may be unstable against one.", "The hull is built from a list of measured and predicted phases of these elements, in the same method. Most of those were relaxed by a learned potential and then loosely by DFT, which in a few left the potential's cell as it was.", "In our tests the cohesive energies of 22 transition metals missed by 0.4 eV per atom on average, and a compound carries its elements' errors in proportion.", "The states at the Fermi level are averaged over about 0.1 eV.", "The formation energy is relative to bcc Ba, fcc Cu and tetragonal In."], "structure": {"cell": {"a": 4.522, "c": 11.36}, "sites": [["Ba", "2c", "1/3", "2/3", 0.25], ["Cu", "4f", "1/3", "2/3", 0.5292], ["In", "2a", 0, 0, 0]], "relaxed_in": "r²SCAN", "before_relaxation": {"source": "a calculated one from the Alexandria database", "space_group": "P6_3/mmc", "cell": {"a": 4.565, "c": 11.456}, "sites": [["Ba", "2c", "1/3", "2/3", 0.25], ["Cu", "4f", "1/3", "2/3", 0.5308], ["In", "2a", 0, 0, 0]]}}, "values": {"formation_energy_eV_per_atom": -0.201, "energy_above_hull_meV_per_atom": 89, "cohesive_energy_eV_per_atom": 3.26, "band_gap_eV": 0.0, "states_at_fermi_level_per_eV_per_atom": 0.55, "unenhanced_sommerfeld_coefficient_mJ_per_K2_per_mol_of_atoms": 1.3, "density_g_per_cm3": 6.26, "volume_Å3_per_atom": 25.14, "magnetic_order": "none", "dimensions_of_bonding": 3, "is_polar": false, "nearest_neighbours_Å": {"Cu–In": 2.63, "Ba–Cu": 3.17}, "neighbours": {"Ba": "8 Cu (2 at 3.17 and 6 at 3.62 Å, the nearest two 180° apart) and 6 In at 3.86 Å", "Cu": "3 In at 2.63 Å, 3 Cu at 2.69 Å and 4 Ba (1 at 3.17 and 3 at 3.62 Å)", "In": "6 Cu at 2.63 Å and 6 Ba at 3.86 Å [icosahedron]"}, "lowest_mixture_of_other_formulas": [{"formula": "BaIn", "space_group": "Cmcm", "share_of_atoms": 0.5, "formation_energy_eV_per_atom": -0.579, "structure_is_from": "the Materials Project"}, {"formula": "Cu", "share_of_atoms": 0.5}], "energy_above_that_mixture_meV_per_atom": 89}, "notes_on_the_results": {"notes": ["Another structure of this formula, one built by analogy with a form of BaCu₂Ga, in space group R-3m, lies 3 meV per atom below the crystal, which counts as a tie, and has nearly the same volume.", "No lower state came from starting with parallel spins. The first, coarse run had moments, which died in the relaxation."]}, "run_times": {"relaxation_and_ground_state": ["The learned potential PET-MAD, first guess at the structure, which DFT may not use (8 atoms): 11 s on 4 vCPUs (AMD EPYC).", "r²SCAN single point, 5 runs (8 atoms): from 6 s (192 k-points, light settings) to 34 s (192 k-points, spin-polarised, light settings) on 4 vCPUs (Intel Xeon), summing to 75 s.", "r²SCAN relaxation, 2 runs (8 atoms, 256 k-points, spin-polarised, 4 steps): 12 to 23 s each on 16 vCPUs (Intel Xeon).", "r²SCAN single point with band energies (8 atoms, 324 k-points, bands at 120 k-points): 13 s on 16 vCPUs (Intel Xeon).", "Together these used 19 vCPU-minutes."]}}